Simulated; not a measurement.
{"formula": "PdSe2", "space_group": "R-3m", "property": "plasma frequency and Fermi velocity", "method": {"name": "r²SCAN+rVV10", "program": "The DFT code and BoltzTraP2 26.3.1", "known_error": "In our tests on 28 metals, its plasma frequencies missed the measured ones by 13% in the median and were mostly too high, most of all in the magnets Fe and FeSn, at 1.7 and 2.6 times the measured."}, "notes": ["BoltzTraP2 interpolated the bands from 1313 irreducible k-points. The sums over the Fermi surface are at 300 K, without spin–orbit coupling. The plasma frequency is Drude's, unscreened. All electrons are taken to have one mean free path λ, which isn't calculated. Correlations that make electrons heavier are left out."], "values": {"plasma_frequency_eV": 2.34, "rms_fermi_velocity_1e5_m_per_s": 3.49, "resistivity_times_mean_free_path_1e-16_ohm_m2": 35.0, "lowest_plasma_frequency_eV": 2.32, "highest_plasma_frequency_eV": 2.35, "resistivity_times_mean_free_path_along_best_axis_1e-16_ohm_m2": 34.2, "resistivity_times_mean_free_path_along_worst_axis_1e-16_ohm_m2": 36.9}, "structure": {"cell": {"a": 3.71, "c": 31.655}, "sites": [["Pd", "3a", 0, 0, 0], ["Pd", "3b", 0, 0, 0.5], ["Se", "6c", 0, 0, 0.1252], ["Se", "6c", 0, 0, 0.2917]], "relaxed_in": "r²SCAN+rVV10", "starting_structure": "a calculated one from the Alexandria database"}, "ground_state": {"method": "r²SCAN+rVV10", "program": "dft", "energy_above_hull_meV_per_atom": 19, "magnetic_order": "none"}, "notes_on_the_results": {"notes": ["The plasma frequency is 2.35 eV in the ab plane and 2.32 along c, with a root mean square of 2.34. On their own k-mesh, these sums have 0.36 states per eV and atom at the Fermi level.", "The resistivity times λ is 34.2 × 10⁻¹⁶ Ω m² in the ab plane and 36.9 along c, with a harmonic mean of 35.0.", "The remaining notes are on the crystal's structure and ground state.", "The crystal's relaxation began in space group C2/m with 6 atoms in the primitive cell, and ended within 0.03 Å of the higher symmetry of space group R-3m.", "The crystal lies 19 meV per atom above another structure of this formula, one built by analogy with a form of PtSe₂, in space group P-3m1.", "Another structure of this formula, a measured one (COD 1539273) in space group Pbca, lies 11 meV per atom below the crystal."]}, "run_times": {"this_property": ["r²SCAN+rVV10 single point with band energies, 5 runs (6 atoms, 363 k-points): from 9 s (bands at 320 k-points) to 19 s (bands at 1,313 k-points) on 16 vCPUs, summing to 67 s.", "BoltzTraP2, band interpolation and Boltzmann transport, 3 runs (6 atoms, 4 bands): from 5 s (189 irreducible k-points) to 12 s (1,313 irreducible k-points) on 4 vCPUs (AMD EPYC), summing to 23 s.", "Together these used 19 vCPU-minutes."]}}